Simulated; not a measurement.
{"formula": "SrTe", "space_group": "P6_3/mmc", "property": "refractive index and optical absorption", "method": {"name": "r²SCAN with spin–orbit coupling, by independent particles, with the shift that would give HSE06's gap without the coupling, and without excitons, local fields or phonons", "program": "dft", "known_error": "In our tests it missed 15 measured gaps of compounds of Tl, Pb or Bi by 0.4 eV on average, mostly too low, and eight refractive indices were 4% too high."}, "notes": ["Each transition is smeared by 0.1 eV, which limits how well an onset is placed.", "The onsets share the error of HSE06's gap. In our tests on 150 semiconductors to which it gave 1 to 4 eV, HSE06 missed the measured gap by 0.3 eV on average, and was up to about 1 eV too narrow in ionic ones.", "The remaining notes are on the crystal's structure and ground state.", "The gap in r²SCAN+rVV10 is typically 20 to 30% too narrow, by our tests.", "With spin–orbit coupling a gap in r²SCAN+rVV10 is usually too narrow, so it needn't be nearer the real one than the gap without."], "values": {"refractive_index_at_long_wavelengths": 2.31, "electronic_permittivity": 5.33, "refractive_index_at_589_nm": 2.48, "refractive_index_at_589_nm_by_polarisation": {"across c": 2.47, "along c": 2.5}, "birefringence_at_long_wavelengths": 0.033, "birefringence_at_589_nm": 0.03, "abbe_number": null, "onset_of_direct_absorption_at_1_per_μm_eV": 2.9, "onset_above_band_gap_eV": 0.57, "onset_of_direct_absorption_at_10_per_μm_eV": 3.33, "direct_absorption_at_589_nm_per_μm": 0, "efficiency_of_an_ideal_solar_cell_0.5_μm_thick_by_direct_absorption_percent": 5.1}, "measured": ["Measured on SrTe (Fm-3m): refractive index 2.408 (at 589 nm).", "Measured on SrTe (Fm-3m): refractive index 2.367 (at 656 nm).", "Measured on SrTe (Fm-3m): refractive index 2.41 (at 589 nm)."], "structure": {"cell": {"a": 4.632, "c": 8.071}, "sites": [["Sr", "2a", 0, 0, 0], ["Te", "2c", "1/3", "2/3", 0.25]], "relaxed_in": "r²SCAN+rVV10", "starting_structure": "a calculated one from the Alexandria database"}, "ground_state": {"method": "r²SCAN+rVV10", "program": "dft", "energy_above_hull_meV_per_atom": 66, "magnetic_order": "none"}, "notes_on_the_results": {"notes": ["Every transition is moved up by 0.38 eV, which without the coupling would make the least direct gap 2.88 eV, as in HSE06. The coupling narrows r²SCAN's least direct gap by 0.27 eV, to 2.22 eV, which the shift makes 2.60 eV. It narrows r²SCAN's band gap by 0.27 eV, and the same change turns the 2.60 eV in HSE06 into 2.33 eV.", "Some polarisation reaches 1 per μm at 2.81 eV, and at 3.12 eV all of them do, a spread of 0.31 eV. By axis, it is first reached at 3.12 eV across c and 2.81 eV along c.", "Up to 10 eV, the mean ε₂, smoothed by 0.1 eV, has a peak of 8.4 at 5.1 eV.", "The mean index rises by 0.1572 from 656 to 486 nm, for an Abbe number of 9.4, which doesn't count, since the crystal absorbs at or near those wavelengths.", "Sunlight (AM1.5G) offers 8.6 mA/cm² above the band gap of 2.33 eV, of which a film 500 nm thick on a mirror, with no reflection at its front, absorbs 2.8 by direct transitions. With only the radiative loss of a perfect absorber with that gap, a film's efficiency would be 5.1%.", "Without the coupling, by the same functional and shift, absorption would reach 1 per μm at 3.18 eV, which is 0.58 eV above its band gap of 2.60 eV; the index at 589 nm would be 2.46; the Abbe number would be 10.2; a film's efficiency would be 3.0%.", "The remaining notes are on the crystal's structure and ground state.", "The crystal lies 66 meV per atom above another structure of this formula, one from the Materials Project in space group Fm-3m."]}, "run_times": {"this_property": ["r²SCAN single point, 2 runs (4 atoms): 4 s (75 k-points) and 8 s (320 k-points) on 4 vCPUs (Intel Xeon).", "r²SCAN single point with band energies, 2 runs (4 atoms, 75 k-points): 5 s (bands at 18 k-points) and 10 s (bands at 56 k-points) on 4 vCPUs (Intel Xeon).", "HSE06 single point with band energies (4 atoms, 75 k-points, bands at 1 k-point): 5 s on 16 vCPUs (Intel Xeon).", "r²SCAN+SOC single point with band energies (4 atoms, 75 k-points, with a search for the band edges over many further k-points): 5 s on 16 vCPUs (Intel Xeon).", "r²SCAN+SOC single point with independent-particle optics (4 atoms, 144 k-points, 31,104-point k-mesh for the optics, 124 bands): 6.2 min on 16 vCPUs (Intel Xeon).", "r²SCAN single point with independent-particle optics (4 atoms, 144 k-points, 31,104-point k-mesh for the optics, 62 bands): 37 s on 16 vCPUs (Intel Xeon).", "r²SCAN single point with independent-particle optics (4 atoms, 144 k-points, 62 bands, k·p interpolation between the k-points): 28 s on 4 vCPUs (Intel Xeon).", "Together these used 1.9 vCPU-hours."]}}